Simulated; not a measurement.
{"formula": "CaTi4(PO4)6", "space_group": "R-3", "property": "pair of antisites", "of": {"defect": "Ca and Ti on each other's sites", "charge": 0}, "method": {"name": "r²SCAN supercell, relaxed in a fixed cell", "program": "dft", "known_error": "It wasn't checked against measurement; in our tests larger cells changed it by up to 0.52 eV, and may change it by more where the two atoms aren't neighbours or leave their sites."}, "notes": ["Two nearby atoms of unlike elements, from among Ca and Ti, were exchanged in a supercell of 140 atoms that repeats every 12.2 Å, and all atoms were relaxed in the fixed cell.", "Only the neutral defect was calculated, though in a crystal with a gap a charged one may cost less.", "An element's sites are numbered in the order in which the structure lists them.", "The remaining notes are on the crystal's structure and ground state.", "In a wide-gap oxide of Ti, V, Nb, Ta, Mo or W, the gap in r²SCAN is typically 0 to 15% below the measured edge of absorption, by our tests."], "values": {"energy_to_exchange_two_nearby_atoms_eV": 4.74}, "structure": {"cell": {"a": 8.402, "c": 22.045}, "sites": [["Ca", "3a", 0, 0, 0], ["Ti", "6c", 0, 0, 0.1479], ["Ti", "6c", 0, 0, 0.3583], ["P", "18f", 0.0055, 0.2873, 0.7477], ["O", "18f", 0.0015, 0.812, 0.1929], ["O", "18f", -0.0089, 0.8171, 0.9135], ["O", "18f", 0.0666, 0.2134, 0.6949], ["O", "18f", 0.0672, 0.2165, 0.4047]], "relaxed_in": "r²SCAN", "starting_structure": "a calculated one from the Materials Project"}, "ground_state": {"method": "r²SCAN", "program": "dft", "energy_above_hull_meV_per_atom": 0, "magnetic_order": "none"}, "notes_on_the_results": {"notes": ["The cheapest pair is Ca–Ti1 (3.26 Å), whose exchange takes 4.74 eV.", "The mean distance to the atoms that were nearest to each site goes from 2.43 to 2.03 Å with Ti on Ca's site (6 O, which end at 1.91 to 2.15 Å) and from 1.95 to 2.27 Å with Ca on Ti1's site (6 O, which end at 2.10 to 2.44 Å). The distances that shorten by 0.4 Å or more, to under 3.6 Å, are 3 O–Ti from 2.43 to 1.91 Å, 6 Ca–O from 3.37 to 2.81 Å, 3 Ca–O from 3.58 to 3.14 Å, 3 O–O from 3.49 to 3.05 Å, 3 O–O from 4.10 to 3.09 Å, 3 O–O from 3.86 to 3.19 Å and 6 more, which may include new bonds. In all, 3 O move by 0.8 Å.", "The crystal's gap in r²SCAN is 3.34 eV, and the swap leaves 6.0 electrons in it, about 0.4 eV above the valence band, and 6.0 empty states in it, about 2.2 eV above the valence band. Further empty levels lie down to about 0.3 eV under the conduction band, and further filled levels lie up to about 0.1 eV above the valence band.", "A learned potential (PET-OMat) gave DFT its first guesses, and found no other low minimum by pushing the atoms around this pair, leaving aside any in which it goes back. Also relaxed: Ca–Ti2 (4.88 Å), 0.74 eV higher."]}, "run_times": {"this_property": ["The learned potential PET-OMat, relaxations of a supercell with an antisite pair (140 atoms, 2 defect positions): 11 min on 16 vCPUs (AMD EPYC).", "r²SCAN relaxation in a fixed cell, 3 runs (140 atoms, 4 k-points, 8 steps): 65 to 80 s each on 16 vCPUs (Intel Xeon), summing to 3.7 min.", "r²SCAN single point, 6 runs: from 16 s (35 atoms, 108 k-points) to 3.5 min (140 atoms, 3×3×3 k-mesh) on 16 vCPUs, summing to 8.3 min.", "r²SCAN single point (35 atoms, 16 k-points): 14 s on 4 vCPUs (Intel Xeon).", "Together these used 6.2 vCPU-hours.", "Its runs, timed or not, include those on the perfect crystal."]}}